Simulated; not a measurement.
{"formula": "KInPuCl5", "space_group": "P-1", "property": "refractive index and optical absorption", "method": {"name": "r²SCAN+rVV10 by independent particles, moved to HSE06's gap, without excitons, local fields, phonons or spin–orbit coupling", "program": "dft", "known_error": "We have no test on magnets, and in our tests on 54 other crystals with direct gaps over 1.2 eV, it missed the refractive index measured below the gap by 3% on average."}, "notes": ["Spin–orbit coupling, which is left out, splits a partly filled f shell, and may change the gap and this spectrum markedly.", "The onsets share the error of HSE06's gap. We have no test on such magnets, and in our tests on four magnetic dioxides of actinides HSE06 missed the measured gap by 0.3 eV on average.", "Coordinates of k are in the reciprocal axes of the conventional cell.", "The remaining notes are on the crystal's structure and ground state.", "A partly filled 5f shell has several states in r²SCAN, and a calculation can end in one that is up to 0.1 eV per atom above the lowest, with another gap and another ranking of the magnetic orders.", "r²SCAN puts the filled 5f levels of plutonium too high and the empty ones too low, so the real gap may be much wider than r²SCAN's, as it was by 1.5 to 2 eV in our tests of three dioxides.", "With spin–orbit coupling a gap in r²SCAN+rVV10 is usually too narrow, so it needn't be nearer the real one than the gap without.", "r²SCAN+rVV10 can choose the wrong magnetic order, or give one to a crystal that really has none."], "caution": "Some of these results are doubtful; see the notes after them.", "structure": {"cell": {"a": 7.208, "b": 7.245, "c": 10.954, "alpha": 112.97, "beta": 90.34, "gamma": 107.76}, "sites": [["K", "2i", 0.3267, 0.6902, 0.1709], ["In", "2i", 0.3161, 0.6776, 0.689], ["Pu", "1a", 0, 0, 0], ["Pu", "1b", 0, 0, 0.5], ["Cl", "2i", 0.1038, 0.6509, 0.4147], ["Cl", "2i", 0.1069, 0.65, 0.9117], ["Cl", "2i", 0.082, 0.0368, 0.2602], ["Cl", "2i", 0.3755, 0.2419, 0.03], ["Cl", "2i", 0.3692, 0.2716, 0.6085]], "relaxed_in": "r²SCAN+rVV10", "starting_structure": "a calculated one from the Alexandria database"}, "values": {"refractive_index_at_long_wavelengths": 1.74, "electronic_permittivity": 3.04, "refractive_index_at_589_nm": 1.77, "refractive_index_at_589_nm_by_polarisation": {"along c": 1.77, "at 3° from a": 1.77, "nearly perpendicular to the ac plane": 1.79}, "birefringence_at_long_wavelengths": 0.021, "birefringence_at_589_nm": 0.021, "abbe_number": 35, "onset_of_direct_absorption_at_1_per_μm_eV": 3.56, "onset_above_band_gap_eV": 0.28, "onset_of_direct_absorption_at_10_per_μm_eV": 5.97, "direct_absorption_at_589_nm_per_μm": 0, "efficiency_of_an_ideal_solar_cell_0.5_μm_thick_by_direct_absorption_percent": 0.9}, "ground_state": {"method": "r²SCAN+rVV10", "program": "dft", "energy_above_hull_meV_per_atom": 70, "magnetic_order": "ferromagnetic", "kind_of_order_is_decided_in_this_method": false}, "notes_on_the_results": {"notes": ["Every transition is moved up by 2.28 eV, which makes the least direct gap 3.29 eV, as in HSE06. That is also its band gap, to within 0.02 eV.", "The transition across r²SCAN+rVV10's least direct gap, at the zone-boundary point k = (0, 0.5, 0), is forbidden or nearly so: its Kane energy 2|p|²/m is under 0.01 eV. No transition at that point up to 3.0 eV higher has a mean Kane energy of 1 eV.", "Some polarisation reaches 1 per μm at 3.42 eV, and each has done so by 4.78 eV. But they don't all reach it at once until 5.46 eV.", "Up to 10 eV, the mean ε₂, smoothed by 0.1 eV, has peaks of 3.2 at 7.1 eV, 3.0 at 7.9 eV and 3.7 at 8.9 eV.", "The shift exceeds the gap that it corrects, so the strength of the absorption near the edge is uncertain. Where that absorption is strong, the index is uncertain too, even at long wavelengths. In a magnet one shift for all transitions is crude, and those within an ion's own shell, which colour many such crystals, are missing. With Pu, spin–orbit coupling could lower the edge by anything from almost nothing to about 1.2 eV, and no value from this spectrum is corrected for that. If p, d or f levels of Pu form a band edge, spin–orbit coupling mixes them, which can brighten a weak or forbidden transition, though not one that parity forbids, and can shrink the spread between polarisations. r²SCAN+rVV10 misplaces the f levels of Pu, so the transitions from or to them are unreliable.", "The remaining notes are on the crystal's structure and ground state.", "The crystal's relaxation moved far from the starting structure.", "The ground state's moments on plutonium are the spins alone, without the orbital moments that spin–orbit coupling brings. The real moments on plutonium, and their order, may be quite different, or they may vanish.", "The magnetic order is undecided, since the lowest states are too close to rank with confidence.", "The magnetic order is in doubt, since the runs that ranked the orders may have filled the orbitals differently."]}, "run_times": {"this_property": ["HSE06 single point with band energies, 2 runs (16 atoms, 18 k-points, bands at 6 k-points, spin-polarised): 17 to 35 min each on 16 vCPUs (Intel Xeon).", "PBEsol+U single point, 2 runs (16 atoms, 8 k-points, spin-polarised): 44 s to 3.5 min each on 4 vCPUs (Intel Xeon).", "PBEsol+U search for the lowest filling of the orbitals (16 atoms, 8 k-points, spin-polarised, light settings): 7.2 min on 4 vCPUs (Intel Xeon).", "r²SCAN+rVV10 single point with independent-particle optics, with its SCF unconverged (16 atoms, 80 k-points, 111 empty bands, spin-polarised): 6.7 min on 16 vCPUs (Intel Xeon).", "r²SCAN+rVV10 single point with independent-particle optics, 2 runs (16 atoms, 80 k-points, spin-polarised): 12 min (1 k-point for the optics, 50 empty bands) and 30 min (111 empty bands, k·p interpolation between the k-points) on 16 vCPUs (Intel Xeon).", "Together these used 28 vCPU-hours."]}}